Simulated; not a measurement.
{"formula": "RbOH·H2O", "space_group": "Cmc2_1", "property": "point defect", "of": {"defect": "Sr on Rb's site"}, "method": {"name": "HSE06 supercell at one k-point, with the atoms held where r²SCAN left them after a search in PBEsol, and corrected for its size", "program": "VASP 6.6.1, with our DFT code for the band gap and the permittivities, and pydefect 0.10.1 for the correction"}, "notes": ["Charges from +1 to −1 were calculated, in a supercell of 72 atoms whose images lie 10.3 Å apart. There, at one mean-value k-point, away from Γ, VASP relaxed eleven defect structures with PBEsol, and then, with r²SCAN, the best at each charge that the defect held. A relaxation stops, often at its first step in the second functional, once it is predicted to gain under 4 meV more in the first or 8 meV in the second, and that gain is counted. One that runs out of steps may have up to 50 meV left. The size correction (after Kumagai and Oba) uses a static permittivity of 5.1 to 8.0 by axis.", "Only the nearest neighbours are listed, so longer bonds may be left out.", "The remaining notes are on the crystal's structure and ground state.", "The gap in r²SCAN is typically 20 to 30% too narrow, by our tests."], "caution": "Some of these results are doubtful; see the notes after them.", "values": {"host_band_gap_eV": 6.14, "stable_charges": [1, 0], "transition_levels": [{"charges": "+1/0", "above_valence_band_eV": 5.99, "below_conduction_band_eV": 0.15, "kind": "shallow donor"}]}, "structure": {"cell": {"a": 4.225, "b": 10.909, "c": 5.973}, "sites": [["Rb", "4a", 0, 0.1526, 0], ["O", "4a", 0, 0.1592, 0.4905], ["O", "4a", 0, 0.4666, 0.1015], ["H", "4a", 0, 0.4892, 0.2582], ["H", "8b", 0.1914, 0.1088, 0.5355]], "relaxed_in": "r²SCAN", "starting_structure": "a calculated one from the Materials Project"}, "ground_state": {"method": "r²SCAN", "program": "our DFT code", "energy_above_hull_meV_per_atom": 0, "magnetic_order": "none"}, "notes_on_the_results": {"notes": ["VASP then ran HSE06 on four of the defect's structures and on the perfect cell, with the atoms held. Those are the states that were stable in r²SCAN or might become so, and the hybrid hasn't tested any other charge. The valence-band top is the perfect cell's highest level, moved by r²SCAN's step from its k-point to the true top, and the gap of 6.1 eV is HSE06's by our DFT code.", "As the Fermi level rises through the gap, the defect's charge goes from +1 to 0. (+1/0) is shallow: no deeper state of its electron was found, and a hydrogen-like model with a calculated band mass of 0.45 free-electron masses binds it by roughly 0.15 eV. No negative state was found to be stable in the gap (though the crossing (+1/−1) lies only 0.20 eV inside the conduction band).", "Counting from the valence-band top, the study from r²SCAN's energies, in the same gap, has (+1/0) shallow, about 0.15 eV from the conduction-band bottom by a hydrogen-like model.", "At a charge of +1, it has 8 O at 2.58 to 3.44 Å and 10 H at 2.78 to 3.14 Å, where Rb had 12 H at 2.92 to 3.33 Å and 10 O at 2.93 to 3.48 Å (of which 2 O are now 3.67 Å away and 2 H are now 3.21 Å away).", "At a charge of −1 at least one starting structure didn't settle, or rearranged the whole cell, and is left out. At a charge of −1 the extra electrons spread widely from each of the search's usual starting structures that settled in PBEsol, whose conduction band lies too low. So four distorted starting structures were relaxed again at a k-point where that band lies 0.95 eV higher. The lowest structure that kept those electrons localised was relaxed in r²SCAN at the usual k-point, and kept them there too.", "These further numbers aren't settled. Another state at a charge of 0 isn't counted, since some of the charge is in a band. If it is counted, then by HSE06's own states, at +1, 0 and −1, (+1/0) lies 0.01 eV inside the conduction band. The energy of so spread an electron depends on the cell. At its one k-point, the perfect crystal's lowest empty level lies 0.56 eV above the conduction-band bottom, and the electron gains up to 0.16 eV by exchange with itself.", "A shallow level's depth isn't the hybrid's own, since the model takes its mass and permittivity from the study in r²SCAN. HSE06 often makes so wide a gap too narrow, by a few tenths of an eV or, in the widest, by over 2 eV, so levels may lie further from one edge or both than is given, and one just inside the true gap may be missed.", "Another form of this crystal is 1 meV per atom lower, so this one may be unstable to a distortion that this supercell can't hold."], "on_the_method": {"known_error": "Twenty donors' levels were 0.13 eV from measured ones on average, but the eight deeper than 0.1 eV were 0.3 off and the worst 1.2."}}, "run_times": {"this_property": ["Our DFT code, r²SCAN single point (12 atoms, 80 k-points): 7 s on 4 vCPUs (Intel Xeon).", "Our DFT code, HSE06 single point with band energies (12 atoms, 48 k-points, bands at 1 k-point): 20 s on 16 vCPUs (Intel Xeon).", "Our DFT code, r²SCAN single point with band energies (12 atoms, 144 k-points, bands at 4 k-points): 13 s on 4 vCPUs (Intel Xeon).", "Our DFT code, r²SCAN DFPT Γ-point phonons, permittivity and Born charges with their ground state (12 atoms, 80 k-points, further k-points of its own for the field's response): 17 s on 16 vCPUs (AMD EPYC).", "pydefect, finite-size charge corrections, 13 runs: 2 to 3 s each on 4 vCPUs, summing to 32 s.", "Its runs, timed or not, include those on the perfect crystal, and the semilocal search for the defect's structures."]}}